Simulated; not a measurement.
{"formula": "Er2MgSe4", "space_group": "Fd-3m", "property": "band gap under pressure", "method": {"name": "r²SCAN+rVV10, from cells of slightly less and more volume with the shape and atoms relaxed, at 0 K", "program": "our DFT code", "known_error": "In our tests of r²SCAN on nine mostly stiff crystals without moments, the gap's dE/d ln V was on average 1.0 eV from the measured one and its dE/dP 7 meV per GPa, though a soft crystal's error per GPa can be many times that; none of those tests used our PAW files with 4f in the core."}, "notes": ["With 4f held in the core, the band edges are those of the other electrons, and the real crystal may have a 4f level between them.", "The remaining notes are on the crystal's structure and ground state.", "Er is calculated as trivalent, with its 4f electrons held in the core, so their moment and levels are left out. Its PAW file is pslibrary's, regenerated with an added f projector that was set by agreement with VASP.", "The gap in r²SCAN+rVV10 is typically 20 to 30% too narrow, by our tests."], "caution": "The crystal's structure or ground state is in some doubt; see the notes after the results.", "structure": {"origin_choice": 2, "cell": {"a": 11.488}, "sites": [["Er", "16c", 0, 0, 0], ["Mg", "8b", 0.375, 0.375, 0.375], ["Se", "32e", 0.2452, 0.2452, 0.2452]], "relaxed_in": "r²SCAN+rVV10", "starting_structure": "a calculated one from the Materials Project"}, "values": {"gap_slope_with_pressure_meV_per_GPa": -26.3, "gap_slope_with_log_volume_eV": 1.59, "least_direct_gap_slope_with_log_volume_eV": 1.59, "hydrostatic_bulk_modulus_GPa": 60.6}, "ground_state": {"method": "r²SCAN+rVV10", "program": "our DFT code", "energy_above_hull_meV_per_atom": 4, "band_gap_eV": 1.8, "magnetic_order_without_4f_moments": "none"}, "notes_on_the_results": {"notes": ["With 2% less and more volume (steps of 0.02 in ln V), and the shape and atoms relaxed, the pressure changes by +1.26 and −1.16 GPa, which is a bulk modulus of 60.6 GPa.", "The r²SCAN+rVV10 gap changes by −33 meV when squeezed and by +30 meV when stretched, so dE/d ln V is 1.59 eV and dE/dP is −26.3 meV per GPa.", "The gap stays direct, so the least direct gap has nearly the same slope.", "The remaining notes are on the crystal's structure and ground state.", "Learned potentials relaxed some other structures of this formula and put them higher, and DFT didn't calculate them, so one may still be lower."]}, "run_times": {"this_property": ["Our DFT code, r²SCAN+rVV10 relaxation in a fixed cell, 3 runs (14 atoms, 5×5×5 k-mesh): from 10 s (1 step) to 21 s (3 steps) on 16 vCPUs (AMD EPYC), summing to 44 s.", "Our DFT code, r²SCAN+rVV10 single point with band energies, 3 runs (14 atoms, 3×3×3 k-mesh, bands at 8 k-points): 14 to 16 s each on 4 vCPUs (AMD EPYC), summing to 45 s.", "Together these used 15 vCPU-minutes."]}}